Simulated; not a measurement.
{"formula": "FrCl", "space_group": "Pm-3m", "property": "refractive index and optical absorption", "method": {"name": "r²SCAN+rVV10 by independent particles, moved to HSE06's gap, without excitons, local fields, phonons or spin–orbit coupling", "program": "dft", "known_error": "In our tests on 54 crystals with direct gaps over 1.2 eV, it missed the refractive index measured below the gap by 3% on average, while Abbe numbers were about a quarter too high, and absorption near the edge was often only half the measured."}, "notes": ["The onsets rest on HSE06's gap, which is too narrow in such halides, and leave out excitons, which lower a real edge and so take back part of that error. In our tests on five, that gap lay from 1.5 eV under the measured edge of absorption to 0.3 above it.", "The remaining notes are on the crystal's structure and ground state.", "Nearly all the compounds of Fr from which the hull is built are copies of like elements' compounds, so a missing competing phase is likelier than usual.", "The gap of a halide in r²SCAN+rVV10 is typically 25 to 35% too narrow, by our tests.", "With spin–orbit coupling a gap in r²SCAN+rVV10 is usually too narrow, so it needn't be nearer the real one than the gap without."], "caution": "Some of these results are doubtful; see the notes after them.", "values": {"refractive_index_at_long_wavelengths": 1.74, "electronic_permittivity": 3.04, "refractive_index_at_589_nm": 1.77, "abbe_number": 47, "onset_of_direct_absorption_at_1_per_μm_eV": 5.95, "onset_above_band_gap_eV": 0.02, "onset_of_direct_absorption_at_10_per_μm_eV": 6.84, "direct_absorption_at_589_nm_per_μm": 0, "efficiency_of_an_ideal_solar_cell_0.5_μm_thick_by_direct_absorption_percent": 0.0}, "structure": {"cell": {"a": 4.172}, "sites": [["Fr", "1a", 0, 0, 0], ["Cl", "1b", 0.5, 0.5, 0.5]], "relaxed_in": "r²SCAN+rVV10", "starting_structure": "a guess, made by putting other elements into another crystal's structure, with its cell estimated from like compounds, by learned potentials and a fit to DFT's volumes"}, "ground_state": {"method": "r²SCAN+rVV10", "program": "dft", "energy_above_hull_meV_per_atom": 0, "magnetic_order": "none"}, "notes_on_the_results": {"notes": ["Every transition is moved up by 0.58 eV, which makes the least direct gap 5.94 eV, as in HSE06. That is also its band gap.", "The transition across r²SCAN+rVV10's least direct gap, at Γ, is allowed: its Kane energy 2|p|²/m is 9.54 eV, as a mean over polarisations. That is summed over the 3 transitions within about 0.03 eV of the lowest.", "Up to 13 eV, the mean ε₂, smoothed by 0.1 eV, has peaks of 4.4 at 8.5 eV, 5.4 at 10.3 eV and 4.7 at 12.2 eV.", "Spin–orbit coupling, which is left out, narrows the least direct gap by 0.20 eV, and may move the onsets by as much."]}, "run_times": {"this_property": ["HSE06 single point with band energies (2 atoms, 5×5×5 k-mesh, bands at 3 k-points): 4 s on 16 vCPUs (Intel Xeon).", "r²SCAN+rVV10 single point with independent-particle optics, 2 runs (2 atoms, 256 k-points): 11 s (1 k-point for the optics, 8 empty bands) and 16 s (14 empty bands, k·p interpolation between the k-points) on 4 vCPUs (Intel Xeon).", "Together these used 2.9 vCPU-minutes."]}}